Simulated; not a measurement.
{"formula": "LuIn(BO3)2", "space_group": "R-3", "property": "effective masses", "method": {"name": "r²SCAN without spin–orbit coupling or phonons, as the bare bands' conductivity masses, averaged over each edge's carriers at 300 K", "program": "The DFT code and BoltzTraP2 26.3.1", "known_error": "In our tests against HSE06 with spin–orbit coupling, r²SCAN's mean masses were 8% off for the electrons of 12 semiconductors and 13% off for the holes of nine, which were mostly too light."}, "notes": ["A carrier's mass is the harmonic mean over directions.", "The distance to the next band is the least at one k-point, among the states within 0.1 eV of the edge.", "Spin–orbit coupling on its heavy atoms can change the masses markedly.", "r²SCAN puts lutetium's filled 4f level too high, so it may form the valence top here or mix into it, where a real crystal's doesn't.", "Coordinates of k are in the reciprocal axes of the conventional cell.", "The remaining notes are on the crystal's structure and ground state.", "The gap in r²SCAN is typically 20 to 30% too narrow, by our tests."], "values": {"electron_mass_mₑ": 0.57, "electron_masses_by_direction_mₑ": {"in the ab plane": 0.51, "along c": 0.74}, "electron_density_of_states_mass_mₑ": 0.57, "effective_density_of_conduction_states_at_300_K_per_cm3": 1.1e+19, "conduction_bottom_at": "Γ", "distance_to_the_next_conduction_band_eV": 2.52, "hole_mass_mₑ": 1.7, "hole_masses_by_direction_mₑ": {"in the ab plane": 1.3, "along c": 3.1}, "hole_density_of_states_mass_mₑ": 4.5, "effective_density_of_valence_states_at_300_K_per_cm3": 2.4e+20, "valence_top_at": "zone-boundary point k = (0.5, 0, 0.5)", "distance_to_the_next_valence_band_eV": 0.27}, "structure": {"cell": {"a": 4.876, "c": 15.858}, "sites": [["Lu", "3a", 0, 0, 0], ["In", "3b", 0, 0, 0.5], ["B", "6c", 0, 0, 0.2466], ["O", "18f", -0.004, 0.2805, 0.7519]], "relaxed_in": "r²SCAN", "starting_structure": "a calculated one, made by putting other elements into a structure from the Materials Project or the Crystallography Open Database and relaxing it with the learned potential PET-OMat"}, "ground_state": {"method": "r²SCAN", "program": "dft", "energy_above_hull_meV_per_atom": 6, "magnetic_order": "none"}, "run_times": {"this_property": ["r²SCAN single point with band energies (10 atoms, 98 k-points, bands at 114 k-points): 10 s on 4 vCPUs (AMD EPYC).", "r²SCAN single point with band energies, 4 runs (10 atoms, 98 k-points): from 6 s (bands at 289 k-points) to 7 s (bands at 320 k-points) on 16 vCPUs (AMD EPYC), summing to 26 s.", "BoltzTraP2, band interpolation and Boltzmann transport (10 atoms, 3 bands, 639 irreducible k-points): 8 s on 4 vCPUs (Intel Xeon).", "Together these used 8.1 vCPU-minutes."]}}